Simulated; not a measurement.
{"material": "amorphous Ta₇₈Si₂₂ oxide", "nominal_atomic_percent": {"O": 70.5, "Si": 6.49, "Ta": 23.01}, "how_its_cells_were_made": "The learned potential PET-MAD-S 1.6 cooled 6 melts of about 100 atoms (starting temperature 4100 to 4500 K) at 90 to 98 K/ps, with its pressure corrected to DFT's, to 45% of their starting temperature, and then to 300 K in a few ps. VASP, in r²SCAN+rVV10 without spin, then relaxed each glass's atoms and volume at 0 K. Springs kept the hot anions from pairing. So fast a quench leaves more disorder than a real glass has, and the composition may really crystallise or unmix.", "cell": "Number 4 of 6. One cell's values scatter about the glass's.", "atoms_in_the_cell": {"O": 69, "Si": 7, "Ta": 22}, "structure": {"method": "A learned potential's quench, last relaxed in r²SCAN+rVV10 by our DFT code.", "cubic_cell_side_angstrom": 11.336, "positions_angstrom": {"O": [[6.66, 10.82, 7.72], [5.19, 8.89, 8.85], [7.31, 4.65, 5.98], [7.61, 2.0, 6.59], [4.71, 10.68, 3.52], [6.47, 1.52, 4.36], [11.18, 4.77, 0.42], [8.72, 0.12, 5.47], [9.64, 2.69, 9.93], [5.11, 5.84, 9.69], [9.22, 2.9, 4.74], [4.6, 3.26, 3.74], [5.0, 1.28, 1.83], [1.15, 5.32, 2.68], [8.25, 7.38, 6.7], [3.82, 1.84, 10.87], [6.09, 8.57, 2.82], [11.14, 7.95, 2.84], [2.43, 6.94, 4.28], [2.11, 7.67, 1.68], [3.64, 5.62, 2.29], [9.78, 0.63, 7.89], [5.83, 0.05, 10.56], [10.51, 6.1, 6.61], [10.28, 3.47, 7.18], [2.0, 9.52, 4.12], [6.11, 3.08, 10.03], [7.04, 8.65, 10.8], [2.9, 10.09, 6.5], [11.23, 10.85, 3.35], [7.88, 7.05, 4.22], [8.89, 0.96, 2.81], [10.19, 5.3, 9.1], [2.53, 10.09, 1.56], [8.36, 7.35, 1.43], [6.71, 10.0, 4.96], [2.83, 10.27, 10.3], [9.79, 5.61, 3.01], [4.79, 8.69, 0.57], [7.49, 1.64, 0.7], [3.83, 3.79, 7.57], [4.78, 0.6, 5.9], [8.43, 10.46, 9.56], [1.69, 2.12, 8.85], [11.05, 10.68, 9.76], [4.55, 8.46, 5.03], [5.62, 6.71, 7.2], [1.17, 0.84, 11.24], [10.0, 9.31, 7.81], [9.48, 3.18, 1.34], [7.14, 4.06, 3.12], [1.12, 4.75, 7.86], [11.13, 1.22, 5.52], [3.03, 7.52, 10.06], [5.97, 6.11, 1.12], [9.71, 8.84, 4.84], [8.71, 9.5, 2.65], [2.69, 1.26, 3.66], [3.06, 7.37, 7.22], [5.57, 5.89, 4.31], [3.7, 0.46, 8.36], [7.91, 5.06, 10.8], [0.07, 9.86, 0.84], [2.36, 1.41, 6.32], [9.93, 0.66, 0.48], [1.59, 3.59, 5.43], [5.41, 3.7, 1.0], [0.26, 2.76, 3.11], [0.7, 8.25, 6.17]], "Si": [[11.22, 11.19, 11.3], [10.86, 4.94, 7.67], [5.46, 9.37, 4.1], [2.32, 6.43, 2.76], [9.81, 10.6, 8.76], [8.98, 1.63, 1.32], [3.41, 0.23, 6.8]], "Ta": [[4.28, 7.27, 8.59], [4.58, 1.22, 3.61], [6.84, 6.46, 5.83], [6.75, 0.24, 6.05], [9.61, 1.85, 6.5], [10.16, 8.01, 6.47], [7.44, 3.21, 4.73], [2.55, 8.39, 5.58], [9.43, 10.75, 3.78], [6.58, 10.05, 9.56], [10.94, 4.38, 2.24], [6.08, 4.78, 10.84], [1.21, 2.03, 4.56], [9.27, 7.55, 3.08], [1.03, 9.42, 2.52], [2.2, 3.25, 7.36], [6.56, 7.9, 1.14], [9.68, 4.28, 10.61], [5.24, 4.78, 2.87], [3.04, 8.84, 0.16], [2.6, 0.86, 9.95], [5.7, 1.82, 0.12]]}}, "density": {"method": "The volume that VASP's r²SCAN+rVV10 gave after the learned potential's quench.", "known_error": "It was 4% from the measured density (root mean square) in 45 oxide glasses and dense films.", "g_per_cm3": 6.02}, "thermal_conductivity": {"method": "Calculated by the harmonic theory of Allen and Feldman, in r²SCAN+rVV10 without spin, by our plane-wave PAW DFT code. That relaxed the cell's atoms again at its volume, to 0.003 eV/Å, and found its force constants by perturbation theory, at 500 eV and Γ. They were interpolated to 4×4×4 wavevectors, with the long-ranged forces of the Born charges. A mode's diffusivity sums its couplings to the others by the heat flux, and we gave that sum's delta function a Gaussian's standard deviation of 1.2 meV, which is four spacings of the lower half of the modes. The modes have Bose–Einstein statistics, and the structure is frozen at every temperature. Anharmonicity, the long free paths of sound waves, any electrons' heat and a film's interfaces are left out.", "known_error": "It usually reads low, and it failed its check on films. For about 55 bulk oxide glasses at room temperature, it gave a median 0.8 of the measured value, and 0.65 to 1.1 for eight in ten. About a quarter of those were measured as diffusivities, which we multiplied by our own heat capacities. For 19 oxide and nitride films the median was 0.8 too, but that range was 0.5 to 1.6, and it predicted the changes between one laboratory's films no better than assuming none. In–Zn and In–Ga–Zn oxides read 0.45 to 0.75, and no oxide of Hf or Zr could be checked. Other temperatures are nearly unchecked, and the cold values can be much lower still, as Si₃N₄'s was at 100 K.", "cautions": ["Some of these results are doubtful; see the notes after them."], "at_300_k_w_per_m_k": 0.601, "along_x_y_and_z_at_300_k_w_per_m_k": [0.656, 0.553, 0.593], "by_temperature_w_per_m_k": {"100 K": 0.328, "150 K": 0.432, "200 K": 0.504, "250 K": 0.558, "300 K": 0.601, "400 K": 0.66, "500 K": 0.698, "600 K": 0.722}, "notes_on_the_results": {"cautions": ["In this cell, some interpolated modes away from Γ are imaginary, and are left out."]}}, "dielectric_response": {"method": "Perturbation theory in r²SCAN+rVV10 by our DFT code, on a shifted 2×2×2 mesh, with the ions' part from the harmonic modes at Γ. One soft mode can dominate that part in a cell.", "known_error": "These weren't themselves checked against measurements. In 356 oxide cells both constants were a median 2% above those of a method in VASP, whose static constant erred by about 25% against measured oxides. That one was 1.6 to 1.8 times too high for five of nine films with much La or Zr, and only 0.4 to 0.6 of the four highest measured constants, those of Nb₂O₅, SrTa₂O₆, LaLuO₃ and a bismuth borate.", "electronic_dielectric_constant": 3.58, "static_dielectric_constant": 13.3, "mean_born_charges_e": {"O": -2.29, "Si": 4.08, "Ta": 5.89}}, "run_times": ["r²SCAN+rVV10 relaxation, perturbation theory with a field and Allen–Feldman sums in our DFT code (98 atoms): 499 s on 16 vCPUs (AMD EPYC)."]}